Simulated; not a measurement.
{"formula": "Sr2Ru2GeSi", "space_group": "P4mm", "property": "surface energy and work function", "of": {"face": "(0 0 1)", "terminations": ["Sr, with Ge at 1.10 Å beneath it as cut", "Sr, with Si at 1.25 Å beneath it as cut"]}, "method": {"name": "r²SCAN on a slab", "program": "dft", "known_error": "In our r²SCAN tests, work functions were 0.2 eV too low on average and up to 0.7 (37 faces of 16 crystals), and five elements' mean surface energies within 21% of measurement; compounds' are untested."}, "notes": ["The surface stress is rough: in our test on one face of a metal, it went from 0.8 to 1.9 N/m with the mesh and the thickness.", "Layers, chains or molecules can stay where the learned potential left them, with forces under the limit, so the outer atoms' moves are unsure.", "The cut breaks only long contacts, 5.3 Sr–Ge (3.99 Å) per nm², for the two new faces together.", "The slab's two sides differ, so its energy and stress are their means, and any pair of numbers is in the order of the terminations.", "The slab is bare and stoichiometric. A learned potential (PET-OMat) chose its cut and starting positions, from which r²SCAN relaxed it, with its middle held. A reconstruction may have been missed, and no other thickness was tried."], "structure": {"cell": {"a": 4.326, "c": 7.489}, "sites": [["Sr", "1a", 0, 0, 0], ["Sr", "1b", 0.5, 0.5, 0.3849], ["Ru", "2c", 0.5, 0, 0.6946], ["Ge", "1a", 0, 0, 0.5323], ["Si", "1b", 0.5, 0.5, 0.8329]], "relaxed_in": "r²SCAN", "starting_structure": "a calculated one from the Open Quantum Materials Database", "slab": {"atoms": 12, "thickness_A": 15.0, "surface_cell": {"a": 4.33, "b": 4.33, "gamma": 90.0}}}, "values": {"mean_surface_energy_J_per_m2": 0.25, "work_function_eV": [2.46, 2.42], "mean_tensile_surface_stress_averaged_over_directions_N_per_m": 0.6, "outer_atoms_move_out_from_slab_middle_A": [{"Sr": 0.02}, {"Sr": 0.02}]}, "ground_state": {"method": "r²SCAN", "program": "dft", "energy_above_hull_meV_per_atom": 25, "magnetic_order": "none"}, "run_times": {"this_property": ["The learned potential PET-OMat, first guess at the structure, which DFT may not use (6 atoms): 7 s on 4 vCPUs (AMD EPYC).", "The learned potential PET-OMat, screening and relaxations of candidate slabs (at most 112 atoms, 12 faces): 2.6 min on 16 vCPUs (AMD EPYC).", "r²SCAN relaxation in a fixed cell (12 atoms, 81 k-points, cell with vacuum, 4 steps): 16 s on 16 vCPUs (Intel Xeon).", "r²SCAN single point, 2 runs: 48 s (6 atoms, 1,521 k-points) and 75 s (12 atoms, 169 k-points, cell with vacuum) on 4 vCPUs (Intel Xeon).", "Together these used 54 vCPU-minutes."]}}